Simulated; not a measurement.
{"formula": "Cu3Sb", "space_group": "Pmmn", "property": "Seebeck coefficient against doping and temperature", "of": {"carriers": "electrons"}, "method": {"name": "Boltzmann equation at a constant relaxation time, on r²SCAN's bands with spin–orbit coupling", "program": "The DFT code and BoltzTraP2 26.3.1", "known_error": "In our tests on six undoped semimetals at 300 K, it had the wrong sign in four, and missed the measured coefficients by 9 to 177 μV/K. In later tests with the DFT code on ScAs and WSi₂, whose bands overlap by over 1 eV, it had the right signs, and missed their small coefficients by up to 7 μV/K. Our only test on a doped crystal whose bands overlap by over 0.1 eV in r²SCAN was Cu₃SbSe₄, which is really a semiconductor, and there it missed measured coefficients by up to 340 μV/K."}, "notes": ["Each mass is that of one parabolic band with as many electrons and the same conductivity or Seebeck coefficient. Those are of the electrons alone, and count the undoped crystal's own among them.", "The values without an axis are for grains of all orientations side by side.", "While one sign of carrier conducts, the coefficient depends on how the relaxation time changes with energy, and not on its length. The second set of values has scattering in proportion to the density of states, which in doped crystals missed measurements by more, nearly always falling short, and sometimes had the wrong sign. Among undoped semimetals it had the measured sign in CoSi, NbP, NbAs, TaAs and ScAs, but on r²SCAN's bands not in Fe₂VAl.", "Doping only moves the Fermi level in the static crystal's bands, which is crude at 10²¹ per cm³. Phonon drag and polarons are left out, and whether the crystal can be so doped or so heated isn't calculated.", "The remaining notes are on the crystal's structure and ground state.", "A real form can lie above another if it is made at high pressure or temperature. DFT can also misrank two forms, as r²SCAN puts rutile above anatase, and hcp Co above bcc."], "caution": "Some of these results are doubtful; see the notes after them.", "structure": {"origin_choice": 2, "cell": {"a": 4.243, "b": 5.447, "c": 5.054}, "sites": [["Cu", "2a", 0.25, 0.25, 0.2171], ["Cu", "4e", 0.25, 0.504, 0.6452], ["Sb", "2b", 0.25, 0.75, 0.1594]], "relaxed_in": "r²SCAN", "starting_structure": "a calculated one from the Materials Project"}, "values": {"seebeck_coefficient_microvolt_per_K": null}, "ground_state": {"method": "r²SCAN", "program": "dft", "energy_above_hull_meV_per_atom": 101, "magnetic_order": "none"}, "notes_on_the_results": {"notes": ["The interpolation misses further points by about 26 meV and puts a band edge 50 meV beyond every calculated level, which is more than our check allows. So the figures are only a guide, and aren't counted as this crystal's values.", "The undoped crystal's own electrons and holes change the coefficient by 10 μV/K or more up to 10²¹ per cm³ at 300 K, up to 10²¹ at 600 K and up to 10²¹ at 900 K, and the second set's often at heavier doping and lower temperature too. Those values hang on the overlap, and on giving electrons and holes the same relaxation time. r²SCAN can close a real gap.", "The bands have an overlap of 1.10 eV, against an overlap of 1.16 eV without spin–orbit coupling. A narrow gap or an overlap can change much with the method, and these results with it.", "Within 0.3 eV of their bottom, the conduction bands have minima at a point near k = (0.25, 0, 0.17) (4 valleys), at a point near k = (0.14, 0.31, 0) (4 valleys, 0.16 eV higher), at a point near k = (0.46, 0.33, 0.01) (4 valleys, 0.23 eV higher) and at a point near k = (0.42, 0, 0.49) (2 valleys, 0.29 eV higher). Here k is in the reciprocal axes of the conventional cell. Valleys with a barrier of under 15 meV between them count as one.", "BoltzTraP2 interpolated the bands from 836 k-points that symmetry leaves distinct, and misses further points in and around the overlap by about 26 meV.", "If the real crystal has a gap, even HSE06 may leave it too narrow or closed, since the structure was relaxed without one, which can move the bonds that set it.", "The undoped values hang on the overlap, and the coefficient above all on the assumption that electrons and holes have the same relaxation time.", "The highest power factor is sought among the dopings of 10¹⁷ to 10²¹ per cm³ that give the coefficient the carriers' own sign, and leave the Fermi level within 0.5 eV of the overlap. At 900 K it is still rising at one of those limits. At 300, 600 and 900 K its coefficient is under 100 μV/K in size, so the carriers' own conduction of heat would leave a poor thermoelectric.", "The remaining notes are on the crystal's structure and ground state.", "Another structure of this formula, one built by analogy with a form of Cu₃As, in space group I-43d, lies 11 meV per atom below the crystal."]}, "run_times": {"this_property": ["r²SCAN+SOC single point with band energies, 5 runs (8 atoms, 420 k-points): from 21 s (bands at 72 k-points) to 43 s (bands at 258 k-points) on 16 vCPUs (AMD EPYC), summing to 2.7 min.", "BoltzTraP2, band interpolation and Boltzmann transport (8 atoms, 8 bands, 836 irreducible k-points): 47 s on 4 vCPUs (AMD EPYC).", "BoltzTraP2, band interpolation and search for valleys (8 atoms, 8 bands, 836 irreducible k-points): 42 s on 4 vCPUs (AMD EPYC).", "Together these used 50 vCPU-minutes."]}}